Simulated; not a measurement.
{"formula": "Tl2SnGeBr6", "space_group": "P2_1/c", "property": "Bader charges", "method": {"name": "r²SCAN+rVV10, with Bader's analysis of the density", "program": "our DFT code", "known_error": "In our tests on over 100 crystals, our DFT code's and VASP's mean charges of an element differed by 0.01 e in the median, and by about 0.3 e at most, in perchlorates, where our DFT code's match a calculation with all the electrons."}, "notes": ["A Bader charge is not an oxidation state: in a salt it's usually smaller, and in an alloy it also counts how the atoms share the space.", "Our own script averages the atoms' charges, and gives any maximum of the density on a bond between two like atoms of a non-metal or metalloid to those atoms.", "The values leave out spin–orbit coupling.", "The remaining notes are on the crystal's structure and ground state.", "Without spin–orbit coupling, the gap in r²SCAN+rVV10 of a halide of Tl or Pb is typically about 10% too narrow.", "With spin–orbit coupling a gap in r²SCAN+rVV10 is usually too narrow, so it needn't be nearer the real one than the gap without."], "values": {"mean_charges_e": {"Tl": 0.71, "Sn": 1.19, "Ge": 1.01, "Br": -0.6}, "mean_basin_volumes_Å3": {"Tl": 31.4, "Sn": 22.6, "Ge": 17.4, "Br": 36.4}}, "structure": {"cell": {"a": 7.223, "b": 8.115, "c": 13.132, "beta": 123.39}, "sites": [["Tl", "4e", 0.2947, 0.0939, 0.7517], ["Sn", "2a", 0, 0, 0], ["Ge", "2d", 0.5, 0, 0.5], ["Br", "4e", 0.1509, 0.0201, 0.2571], ["Br", "4e", 0.2271, 0.6801, 0.0482], ["Br", "4e", 0.3833, 0.1967, 0.0495]], "relaxed_in": "r²SCAN+rVV10", "starting_structure": "a calculated one from the Alexandria database"}, "ground_state": {"method": "r²SCAN+rVV10", "program": "our DFT code", "energy_above_hull_meV_per_atom": 26, "magnetic_order": "none"}, "run_times": {"this_property": ["Our DFT code, r²SCAN+rVV10 single point with Bader charges (20 atoms, 72 k-points): 22 s on 16 vCPUs (Intel Xeon)."]}}